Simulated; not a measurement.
{"formula": "Li2MoBr6", "space_group": "R-3", "property": "one free layer's structure and bands, and the energy to peel it off the crystal", "method": {"name": "r²SCAN+U+rVV10 (U = 2.7 eV on Mo), with HSE06 for the gap that is marked so", "program": "dft", "known_error": "Layers with moments or a Hubbard U are all but untested against measurement, and in our tests of r²SCAN+rVV10 on others its exfoliation energies lay within the wide scatter of measurements for three crystals and 35% under the one measurement for a fourth, the gaps of 11 monolayers were on average a fifth narrower than tunnelling spectra give on a substrate (which itself narrows them), and the ionisation energies of three dichalcogenides were within 0.15 eV of the usual values on a substrate, so that with the narrow gaps their affinities came out 0.4 to 0.6 eV too large, while wide-gap BN's ionisation energy was 1.5 eV too small. Those tests were all without HSE06."}, "notes": ["Those differ slightly, which adds to the error of any difference between the runs, and can by itself fail a check.", "The layer's gap and levels depend on the Hubbard U, and on the program: in our tests on three such layers, two programs' gaps differed by 0.03 to 0.5 eV.", "The layer's values leave out spin–orbit coupling.", "The free layer keeps the order of spins that it has within the crystal, and no other was tried.", "The shortest contact between the crystal's layers is Br–Br.", "The layer was relaxed with about 14 Å of vacuum between its images, keeping its symmetry, and wasn't tested for distortions or unstable vibrations. Its cell is converged to about 0.3% by its stress, with any steps made between relaxations in fixed cells.", "The space group and the ground state are the bulk crystal's, as are the sizes of the errors in the later notes, though their warnings about the method hold for the layer too.", "The remaining notes are on the crystal's structure and ground state.", "r²SCAN+U+rVV10 can choose the wrong magnetic order, or give one to a crystal that really has none."], "caution": "Some of these results are doubtful; see the notes after them.", "structure": {"free_layer": {"layer_group_in_its_standard_setting": "p-31m", "cell": {"a": 6.592, "b": 6.592, "gamma": 120.0}, "columns": ["element", "x", "y", "height_Å", "moment_within_its_sphere_μB"], "atoms": [["Li", 0.3333, 0.6667, -0.008, 0.01], ["Li", 0.6667, 0.3333, 0.008, 0.01], ["Mo", 0.0, 0.0, 0.0, 1.62], ["Br", 0.3173, 0.317, -1.481, -0.01], ["Br", 0.683, 0.0003, -1.481, -0.01], ["Br", 0.9997, 0.6827, -1.481, -0.01], ["Br", 0.0003, 0.3173, 1.481, -0.01], ["Br", 0.317, 0.9997, 1.481, -0.01], ["Br", 0.6827, 0.683, 1.481, -0.01]], "relaxed_in": "r²SCAN+U+rVV10 (U = 2.7 eV on Mo)"}, "bulk_crystal": {"cell": {"a": 6.592, "c": 18.273}, "sites": [["Li", "6c", 0, 0, 0.3322], ["Mo", "3a", 0, 0, 0], ["Br", "18f", 0.0025, 0.319, 0.0809]], "relaxed_in": "r²SCAN+U+rVV10 (U = 2.7 eV on Mo)", "starting_structure": "a calculated one, made by putting other elements into a structure from the Materials Project or the Crystallography Open Database and relaxing it with the learned potential PET-OMat"}}, "values": {"exfoliation_energy_meV_per_Å2": 13.3, "exfoliation_energy_meV_per_atom": 56, "layer_band_gap_eV": 0.88, "layer_gap_is_direct": false, "layer_least_direct_gap_within_one_spin_eV": 0.99, "layer_valence_top_at": "M", "layer_conduction_bottom_at": "Γ", "layer_band_gap_hse06_eV": 1.19, "layer_ionisation_energy_eV": 7.27, "layer_electron_affinity_eV": 6.4, "layer_magnetic_order": "ferromagnetic", "layer_net_moment_μB_per_formula_unit": 2.0, "layer_thickness_between_outermost_nuclei_Å": 2.96, "layer_strain_when_freed_percent": 0.0, "layer_spacing_in_the_crystal_Å": 6.09, "shortest_contact_between_layers_Å": 3.79}, "ground_state": {"method": "r²SCAN+U+rVV10", "program": "dft", "energy_above_hull_meV_per_atom": 32, "magnetic_order": "ferromagnetic"}, "notes_on_the_results": {"notes": ["Where the edges lie is less sure than the gap, since other valleys may come close.", "In HSE06, by the DFT code, at the same positions and without spin–orbit coupling, the layer's gap is 1.19 eV. The crystal's gap in HSE06 is 0.96 eV.", "Its electrons with a Hubbard U keep the orbitals that they fill in the crystal.", "The remaining notes are on the crystal's structure and ground state.", "The gap depends on the magnetic order: on the k-points of the final runs in r²SCAN+U+rVV10, an order with opposed spins at +3.4 meV per Mo has a gap about 0.3 eV wider than the given order's.", "The gap in r²SCAN+U+rVV10 may be too narrow, but a U on Mo or W can also open a gap in a crystal that is really a metal."]}, "run_times": {"this_property": ["r²SCAN+U+rVV10 single point, 6 runs (9 atoms, 150 k-points, spin-polarised): 5 to 16 s each on 16 vCPUs, summing to 58 s.", "r²SCAN+U+rVV10 single point, 2 runs (9 atoms, 25 k-points, spin-polarised, cell with vacuum): 54 to 77 s each on 4 vCPUs (Intel Xeon).", "r²SCAN+U+rVV10 relaxation in a fixed cell, 2 runs (9 atoms, 25 k-points, spin-polarised, cell with vacuum, 4 steps): 14 to 15 s each on 16 vCPUs (AMD EPYC).", "r²SCAN+U+rVV10 single point with band energies, 2 runs (9 atoms, 25 k-points, spin-polarised, cell with vacuum): 22 s (bands at 65 k-points) and 27 s (bands at 64 k-points) on 16 vCPUs (AMD EPYC).", "HSE06 single point with band energies, 3 runs (9 atoms, spin-polarised): from 12 s to 37 s (both of those: 50 k-points, bands at 1 k-point) on 16 vCPUs, summing to 75 s.", "HSE06 single point with band energies (9 atoms, 12 k-points, bands at 3 k-points, spin-polarised, cell with vacuum): 36 s on 32 vCPUs (Intel Xeon).", "PBEsol+U single point (9 atoms, 9 k-points, spin-polarised, cell with vacuum): 23 s on 4 vCPUs (Intel Xeon).", "PBEsol+U search for the lowest filling of the orbitals, 2 runs (9 atoms, spin-polarised, light settings): 23 s (9 k-points, cell with vacuum) and 50 s (16 k-points) on 4 vCPUs.", "PBEsol+U single point (9 atoms, 9 k-points, spin-polarised, cell with vacuum): 10 s on 4 vCPUs (Intel Xeon).", "PBEsol+U single point, 6 runs (9 atoms, 16 k-points, spin-polarised): 4 to 8 s each on 4 vCPUs, summing to 32 s.", "Together these used 93 vCPU-minutes."]}}